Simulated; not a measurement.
{"formula": "Sc2Ge", "space_group": "P4/nmm", "property": "magnetic moments under pressure", "method": {"name": "r²SCAN, from cells of slightly less and more volume with the shape and atoms relaxed, at 0 K", "program": "dft", "known_error": "In our tests of r²SCAN on three strongly magnetic metals, the net moment's fall with pressure was within 12% of the measured one in two of them, but three times too small in YFe₂, and in 29 crystals whose d ln m/d ln V was 1 or more, another meta-GGA found no magnetic order in half, and typically differed by a factor of two in the rest."}, "caution": "The crystal's structure or ground state is in some doubt; see the notes after the results.", "structure": {"origin_choice": 2, "cell": {"a": 4.074, "c": 7.458}, "sites": [["Sc", "2a", 0.75, 0.25, 0], ["Sc", "2c", 0.25, 0.25, 0.352], ["Ge", "2c", 0.25, 0.25, 0.7267]], "relaxed_in": "r²SCAN", "starting_structure": "a calculated one from the Alexandria database"}, "values": {"log_moment_slope_with_log_volume": null, "hydrostatic_bulk_modulus_GPa": 82.4}, "ground_state": {"method": "r²SCAN", "program": "dft", "energy_above_hull_meV_per_atom": 57, "magnetic_order": "ferromagnetic", "kind_of_order_is_decided_in_this_method": false}, "notes_on_the_results": {"notes": ["With 2% less and more volume (steps of 0.02 in ln V), and the shape and atoms relaxed, in the same magnetic order, the pressure changes by +1.71 and −1.59 GPa, which is a bulk modulus of 82.4 GPa. Each 1% of volume changes a by 0.38% and c by 0.24%.", "The moments are too weak for a slope, at 0.033 μB per atom. From the squeezed cell to the stretched one, the integral of the spin density's size is 0.032, 0.033 and 0.034 μB per atom.", "The remaining notes are on the crystal's structure and ground state.", "The magnetic order is undecided, since the lowest states are too close to rank with confidence. DFT often gives a metal weak moments that the real one lacks, so this one's may not be real."]}, "run_times": {"this_property": ["r²SCAN relaxation in a fixed cell, 5 runs (6 atoms, 720 k-points, spin-polarised): from 9 s (1 step) to 14 s (3 steps) on 16 vCPUs (AMD EPYC), summing to 59 s."]}}